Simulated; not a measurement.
{"formula": "AgH2As3O9", "space_group": "P-1", "property": "effective masses", "method": {"name": "r²SCAN without spin–orbit coupling or phonons, as the bare bands' conductivity masses, averaged over each edge's carriers at 300 K", "program": "The DFT code and BoltzTraP2 26.3.1"}, "notes": ["A carrier's mass is the harmonic mean over directions.", "The distance to the next band is the least at one k-point, among the states within 0.1 eV of the edge.", "Coordinates of k are in the reciprocal axes of the conventional cell.", "The remaining notes are on the crystal's structure and ground state.", "r²SCAN puts Cu's and Ag's filled d levels too high, so such a compound's gap is typically 0.8 to 1.5 eV too narrow, and can close."], "caution": "Some of these results are doubtful; see the notes after them.", "values": {"electron_mass_mₑ": 0.44, "electron_masses_by_direction_mₑ": {"at 15° from [10−1]": 0.38, "at 8° from b": 0.46, "at 21° from the normal to the ab plane": 0.49}, "electron_density_of_states_mass_mₑ": 0.43, "effective_density_of_conduction_states_at_300_K_per_cm3": 7.2e+18, "conduction_bottom_at": "Γ", "distance_to_the_next_conduction_band_eV": 1.86, "hole_mass_mₑ": 14, "hole_masses_by_direction_mₑ": {"at 10° from [11−1]": 7.9, "at 27° from [011]": 15, "at 19° from [101]": 41}, "hole_density_of_states_mass_mₑ": 14, "effective_density_of_valence_states_at_300_K_per_cm3": 1.3e+21, "valence_top_at": "near k = (−0.19, 0.41, 0.33)", "distance_to_the_next_valence_band_eV": 0.17}, "structure": {"cell": {"a": 7.197, "b": 7.673, "c": 7.914, "alpha": 110.82, "beta": 106.55, "gamma": 105.59}, "sites": [["Ag", "2i", 0.2012, 0.175, 0.4598], ["H", "2i", 0.1463, 0.8179, 0.8944], ["H", "2i", 0.3669, 0.6303, 0.5719], ["As", "2i", 0.1278, 0.6501, 0.3319], ["As", "2i", 0.3166, 0.1685, 0.0484], ["As", "2i", 0.3441, 0.564, 0.0234], ["O", "2i", 0.099, 0.8541, 0.4566], ["O", "2i", 0.1054, 0.5561, 0.8534], ["O", "2i", 0.1159, 0.9308, 0.8815], ["O", "2i", 0.1853, 0.316, 0.0016], ["O", "2i", 0.2174, 0.5319, 0.4637], ["O", "2i", 0.3073, 0.715, 0.2356], ["O", "2i", 0.405, 0.2095, 0.281], ["O", "2i", 0.4122, 0.4332, 0.8207], ["O", "2i", 0.4888, 0.8131, 0.0394]], "relaxed_in": "r²SCAN", "starting_structure": "a measured one from the Crystallography Open Database"}, "ground_state": {"method": "r²SCAN", "program": "dft", "energy_above_hull_meV_per_atom": 0, "magnetic_order": "none"}, "notes_on_the_results": {"notes": ["The gap of these bands, 1.44 eV, is well under HSE06's with spin–orbit coupling, 2.70, so their edges may be other states than the real ones, or have other shapes."], "on_the_method": {"known_error": "We have no test on bands as narrow as its holes', whose masses depend strongly on the functional, and whose real carriers often hop as small polarons."}}, "run_times": {"this_property": ["r²SCAN single point with band energies, 6 runs (30 atoms, 36 k-points): from 7 s (bands at 1 k-point) to 51 s (bands at 301 k-points) on 16 vCPUs (AMD EPYC), summing to 2.8 min.", "BoltzTraP2, band interpolation and Boltzmann transport (30 atoms, 4 bands, 591 irreducible k-points): 7 s on 4 vCPUs (AMD EPYC).", "Together these used 45 vCPU-minutes."]}}